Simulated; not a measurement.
{"reaction": "[Al(C₁₀H₁₂N₂O₈)]⁻ + H₂O ⇌ [Al(C₁₀H₁₂N₂O₈)(OH)]²⁻ + H⁺", "what": "Loss of a proton from Al(III) with 1 × ethylenediaminetetraacetate, at a net charge of −1", "ligand": {"name": "ethylenediaminetetraacetate", "as_a_neutral_molecule": "C₁₀H₁₆N₂O₈", "SMILES_without_its_movable_protons,_and_with_its_donors_numbered": "[O-:3]C(=[O:7])C[N:1](CC([O-:4])=[O:8])CC[N:2](CC([O-:5])=[O:9])CC([O-:6])=[O:10]"}, "about": "An equilibrium in water at 25 °C and infinite dilution, of the sort that decides what wet etches, cleans and polishes dissolve and keep in solution. A complex here has one central atom, and is given in its lowest form found, with whatever number of bound waters that has. Ions and ligands are crossed to fill series, so many of these species would really precipitate, polymerise or react further, or form too slowly to be seen, and none of that is considered.", "series": ["Loss of a proton from M(III) with 1 × ethylenediaminetetraacetate, at a net charge of −1", "Loss of a proton from Al(III) with 1 × L, at a net charge of −1", "Loss of a proton from Al(III) with n × ethylenediaminetetraacetate, at a net charge of +3 − 4n", "Loss of a proton from Al(III) with 1 × ethylenediaminetetraacetate, at a net charge of q"], "method": {"solvent": "There are two models of the water, both inside a continuum. The fuller one gives each solute 12 explicit outer waters, beyond any that are bound to its centre. The other has no outer waters. The continuum has no hydrogen bonds, and hydrates small or highly charged ions too weakly, so without outer waters a reaction that neutralises charge is often too favourable by many powers of ten.", "structures": "The learned potential OrbMol-v2, with a cheap continuum and corrections from DFT, searched the number of bound waters, the donors, the protons' places, the shape and the conformation. The lowest forms were then relaxed in B3LYP-D4 by PySCF, in C-PCM water with SMD's radii, with def2-SVP on H to F, def2-TZVP on heavier atoms (less the main groups' f functions), and diffuse functions on N, chalcogens and halogens. They were ranked by their free energy in ωB97M-V, the main method, less 8 kJ/mol for each bound water, which is our estimate of its gain from outer waters. The lowest was given outer waters, as were any close second and any likely form with one or two more bound waters, which may last only among outer ones. The lowest of those was then taken, by that method and the potential's vibrations, or by DFT's own where those were in doubt. It's used in every method. The model with no outer waters uses the form from which that cluster was begun, which needn't be its own lowest. Except under its clusters, a species is described below as it is with no outer waters.", "outer_waters": "The learned potential searched about 250 arrangements of the outer waters on that form, and B3LYP-D4 relaxed the whole of the likeliest cluster in which the solute keeps its protons and ligands. Its vibrations are from one-sided differences of DFT's forces, less the potential's estimate of their anharmonic error. A solute X has the chemical potential of X(H₂O)₁₂, less that of (H₂O)₁₂ at a twelfth of the liquid's concentration. One minimum so stands for the liquid's many arrangements. Bound waters may come off as it relaxes, which leaves more than 12 outer ones, and those further ones are subtracted at water's own chemical potential. The solute's conformation isn't searched again among the waters, so it may keep an inner hydrogen bond that they would really open. A free ligand, or an ion with only water's ligands, usually has the mean of two or three independent searches. Any CCSD(T) value with outer waters is ωB97M-V's, plus what CCSD(T) changes in the reaction without them, in which each proton is for this counted as H₃O⁺ less H₂O. There is none if a species has another form among the waters.", "free_energies": "All methods share the terms for nuclear motion: a rigid rotor with B3LYP-D4's unscaled harmonic vibrations, from differences of its forces, with Grimme's free-rotor entropy for modes under about 100 cm⁻¹. Small imaginary wavenumbers, which waters' nearly free turns often give, count as real. The terms include the spin's multiplicity and the symmetry number, which for a complex and its clusters is that of its donors on the nearest ideal polyhedron, halved if it's chiral and its ligand isn't. A linear complex has the whole molecule's, if that is larger. Other forms, conformers and orbital degeneracy aren't counted. Solutes are at 1 mol/L, and water is the pure liquid.", "energies": "Final energies are single points by PySCF, in the def2-TZVPD basis with density fitting, in SMD's continuum of water at 25 °C, with SMD18's radii for Br and I and at least 2 Å for each metal. Elements past Kr have def2's scalar-relativistic core potentials, and there is no other relativity, no spin–orbit coupling and no counterpoise correction. The second continuum is C-PCM, with 1.2 times the van der Waals radii (1.32 Å for H, and at least 2.4 Å for metals) and no surface tensions. The values in a vacuum are on the same structures. There most ions with two or more negative charges don't bind their last electrons, which only the basis holds in.", "water": "With outer waters, a water molecule's chemical potential is the step from (H₂O)₁₂ to (H₂O)₁₃, by the means of about 16 searches of each. Without them, it's that of one molecule in the continuum, at 55.34 mol/L.", "protons": "With outer waters, the proton's chemical potential is calculated, as the step from (H₂O)₁₂ to H⁺(H₂O)₁₂. Without them it isn't calculated: its hydration free energy is −1112.5 kJ/mol, which Tissandier and colleagues derived from measurements (as given by Kelly, Cramer and Truhlar, J. Phys. Chem. B 111, 408).", "properties": "Charges, spins and Wiberg's bond orders are of ωB97M-V's orbitals in SMD, in intrinsic atomic orbitals that are built on the free atoms' Hartree–Fock orbitals. The frontier levels are that calculation's too, where the lowest empty one is often a diffuse state, and the dipole is about the centre of mass.", "tests": "Of 464 species that were searched again with twice the starts, 13 came out over 14 kJ/mol lower with outer waters, which is 2.5 powers of ten in a constant, and 13 as much higher. The largest fall was 25 kJ/mol. Of 925 searches of outer waters on ions that had several, 1 ended over 25 kJ/mol above their middle one, or the lower of two. Such a stray is left out, but wouldn't be noticed in a complex with a ligand, which nearly always has only one. In 189 reactions with no outer waters, ωB97M-V/def2-QZVPPD was 2.9 kJ/mol from the main method on average (4.2% of their free energies' mean size). In 189 reactions with no outer waters, ωB97M-V by Psi4 was 0.9 kJ/mol from the main method on average (1.3% of their free energies' mean size).", "runs": "The runs below include those on rival forms, whose warnings needn't apply to the forms that are used."}, "results": [{"model": "with 12 outer waters", "equation": "[Al(C₁₀H₁₂N₂O₈)]⁻ + H₂O ⇌ [Al(C₁₀H₁₂N₂O₈)(OH)]²⁻ + H⁺", "known_error": "Against 183 pKa values of complexes and oxoacids that were measured, or follow from measured constants, ωB97M-V's values with 12 outer waters were 1.6 powers of ten off on average (26% of their mean size), with a mean error of −0.3. The other methods' average misses were: PBE0-D3(BJ) 2.2, r²SCAN-D4 2.6, CCSD(T) 2.1 (on 81). Between like-charged cases that differ only in the ion or the ligand, the 1548 changes were off by 55% of their measured mean size, and 90% of the 1221 of a power of ten or more had the right sign. Within one oxidation state, the 563 changes were off by 80% of their measured mean size, and 85% of the 362 of a power of ten or more had the right sign. The check of ωB97M-V, whose marks were 2 powers of ten, 50% and 85%, was missed. For the 29 with this case's charges, the mean error was +0.0, with a standard deviation of 1.6. For the 3 with this ion, the mean error was −0.3. For the 13 with this ligand, the mean error was −0.3, with a standard deviation of 1.9.", "scatter": "Independent searches of one solute's outer waters scatter by about 6 kJ/mol, which here is a standard deviation of about 1.4 in the value.", "pKa": {"ωB97M-V": 6.2, "PBE0-D3(BJ)": 7.1, "r²SCAN-D4": 4.7}, "agreement": "The 3 methods agree in sign, and span 2.4, or 39% of ωB97M-V's value. They share the structures and the model of the water, whose errors aren't in that spread."}, {"model": "with no outer waters", "equation": "[Al(C₁₀H₁₂N₂O₈)]⁻ + H₂O ⇌ [Al(C₁₀H₁₂N₂O₈)(OH)]²⁻ + H⁺", "known_error": "Against 184 pKa values of complexes and oxoacids that were measured, or follow from measured constants, ωB97M-V's values with no outer waters were 3.7 powers of ten off on average (61% of their mean size), with a mean error of −1.6. The other methods' average misses were: PBE0-D3(BJ) 3.7, r²SCAN-D4 3.6, LC-ωPBE-D3(BJ) 3.8, CCSD(T) 4.3 (on 98). Between like-charged cases that differ only in the ion or the ligand, the 1583 changes were off by 91% of their measured mean size, and 87% of the 1256 of a power of ten or more had the right sign. Within one oxidation state, the 564 changes were off by 118% of their measured mean size, and 85% of the 363 of a power of ten or more had the right sign. The check of ωB97M-V, whose marks were 2 powers of ten, 50% and 85%, was missed. For the 29 with this case's charges, the mean error was +2.8, with a standard deviation of 2.9. For the 3 with this ion, the mean error was −2.5. For the 13 with this ligand, the mean error was +0.3, with a standard deviation of 4.3.", "pKa": {"ωB97M-V": 11.4, "PBE0-D3(BJ)": 14.5, "r²SCAN-D4": 12.6, "LC-ωPBE-D3(BJ)": 15.0}, "agreement": "The 4 methods agree in sign, and span 3.6, or 32% of ωB97M-V's value. They share the structures and the model of the water, whose errors aren't in that spread.", "in_another_continuum": {"ωB97M-V in C-PCM": 14.4}}], "free_energy's_parts_kJ_per_mol": {"ωB97M-V energy in a vacuum": 1607.6, "ωB97M-V SMD solvation": -405.9, "the protons' cited hydration": -1112.5, "B3LYP-D4 nuclear motion, with spin and symmetry": -24.1, "total with no outer waters": 65.1, "ωB97M-V change to the model with outer waters": -29.6, "total with 12 outer waters": 35.5}, "species": [{"species": "[Al(C₁₀H₁₂N₂O₈)]⁻", "spin": "singlet", "coordination_number": 6, "shape": "distorted octahedral", "opposite_each_other": ["amine N of C₁₀H₁₂N₂O₈ and carboxyl O of C₁₀H₁₂N₂O₈", "amine N of C₁₀H₁₂N₂O₈ and carboxyl O of C₁₀H₁₂N₂O₈", "carboxyl O of C₁₀H₁₂N₂O₈ and carboxyl O of C₁₀H₁₂N₂O₈"], "bonds_to_the_centre": [{"donor": "carboxyl O of C₁₀H₁₂N₂O₈", "B3LYP-D4_lengths_Å": [1.865, 1.866, 1.888, 1.888], "ωB97M-V_bond_orders": [0.44, 0.44, 0.41, 0.41]}, {"donor": "amine N of C₁₀H₁₂N₂O₈", "B3LYP-D4_lengths_Å": [2.084, 2.084], "ωB97M-V_bond_orders": [0.29, 0.29]}], "ωB97M-V_charges_e": {"Al": 1.37, "C₁₀H₁₂N₂O₈": -2.37}, "ωB97M-V_levels_eV": {"highest filled": -10.008, "lowest empty": 0.819}, "ωB97M-V_dipole_D": 19.77, "ωB97M-V_SMD_solvation_energy_kJ_per_mol": -323.6, "B3LYP-D4_zero_point_energy_kJ_per_mol": 635.6, "symmetry_number": 1.0, "searched": {"relaxations by the learned potential": 1188, "constitutions ranked by DFT": 45, "forms that DFT began to relax": 8}, "other_forms": [{"form": "[Al(C₁₀H₁₂N₂O₈)(H₂O)]⁻", "spin": "singlet", "shape": "octahedral", "donors": {"carboxyl O of C₁₀H₁₂N₂O₈": 3, "amine N of C₁₀H₁₂N₂O₈": 2, "H₂O": 1}, "free_energy_above_it_with_no_outer_waters_kJ_per_mol": {"ωB97M-V": 25.8, "PBE0-D3(BJ)": 19.4, "r²SCAN-D4": 15.2, "LC-ωPBE-D3(BJ)": 26.6}}], "B3LYP-D4_harmonic_wavenumbers_cm⁻¹": "50 57 63 81 121 121 187 200 210 234 256 269 276 288 333 342 368 372 397 409 422 442 472 488 497 525 544 545 554 564 584 596 631 672 741 743 748 761 856 891 932 937 947 950 979 979 983 991 1008 1031 1058 1113 1122 1124 1185 1223 1251 1284 1286 1301 1316 1328 1331 1332 1339 1355 1359 1374 1393 1394 1402 1431 1434 1446 1448 1476 1482 1673 1679 1684 1698 3072 3076 3079 3080 3082 3083 3130 3136 3137 3142 3144 3144", "B3LYP-D4_atoms_Å": "Al 0.000 0.000 0.000; O -0.255 1.789 0.461; C -1.358 2.334 0.043; O -1.757 3.443 0.398; C -2.185 1.483 -0.933; N -1.306 0.471 -1.555; C -0.498 1.060 -2.656; C 0.994 0.850 -2.444; O 1.323 0.360 -1.298; O 1.799 1.158 -3.327; C -1.952 -0.804 -1.967; C -0.901 -1.915 -1.962; N -0.269 -1.972 -0.616; C -1.152 -2.635 0.380; C -1.822 -1.631 1.305; O -2.698 -1.996 2.093; O -1.389 -0.420 1.207; C 1.105 -2.513 -0.558; C 1.843 -1.872 0.628; O 1.350 -0.747 1.049; O 2.843 -2.409 1.106; H -2.676 2.127 -1.677; H -2.965 0.979 -0.346; H -0.792 0.638 -3.628; H -0.668 2.144 -2.712; H -2.405 -0.713 -2.965; H -2.759 -1.028 -1.256; H -0.117 -1.715 -2.704; H -1.365 -2.879 -2.220; H -0.562 -3.313 1.013; H -1.919 -3.245 -0.119; H 1.122 -3.608 -0.470; H 1.648 -2.232 -1.470", "its_clusters_with_outer_waters": [{"hydrogen_bonds_given_to_the_outer_waters": 0, "hydrogen_bonds_taken_from_them": 9, "ωB97M-V_charge_on_them_e": -0.44, "B3LYP-D4_bonds_to_the_centre_Å": {"carboxyl O of C₁₀H₁₂N₂O₈": [1.875, 1.877, 1.877, 1.879], "amine N of C₁₀H₁₂N₂O₈": [2.075, 2.082]}, "ωB97M-V_chemical_potential_less_that_with_no_outer_waters_kJ_per_mol": -8.5}], "the_first_cluster's_B3LYP-D4_atoms_Å": "Al 0.000 0.000 0.000; O -0.153 1.739 0.692; C -1.313 2.295 0.541; O -1.656 3.327 1.127; C -2.285 1.571 -0.394; N -1.526 0.639 -1.253; C -0.892 1.348 -2.397; C 0.607 1.098 -2.453; O 1.107 0.494 -1.433; O 1.272 1.481 -3.422; C -2.257 -0.581 -1.695; C -1.245 -1.691 -1.974; N -0.414 -1.896 -0.755; C -1.149 -2.648 0.297; C -1.571 -1.745 1.441; O -2.262 -2.190 2.370; O -1.159 -0.533 1.380; C 0.935 -2.459 -0.974; C 1.858 -1.966 0.144; O 1.482 -0.879 0.740; O 2.892 -2.578 0.428; H -2.869 2.299 -0.973; H -2.979 1.005 0.243; H -1.352 1.050 -3.349; H -1.034 2.433 -2.296; H -2.854 -0.375 -2.595; H -2.949 -0.875 -0.895; H -0.579 -1.417 -2.802; H -1.764 -2.619 -2.256; H -0.512 -3.440 0.718; H -2.038 -3.141 -0.121; H 0.933 -3.557 -1.009; H 1.342 -2.085 -1.924; O 3.540 -5.012 -0.769; H 3.569 -5.645 -0.037; H 3.293 -4.159 -0.346; O -3.420 2.310 3.300; H -2.653 2.102 3.889; H -3.008 2.738 2.529; O -0.875 1.479 7.489; H -1.012 0.501 7.537; H -1.596 1.862 8.011; O 3.687 -2.540 3.175; H 3.511 -2.565 2.212; H 2.999 -1.922 3.501; O 0.058 2.650 -5.622; H -0.046 1.935 -6.268; H 0.474 2.218 -4.839; O -0.925 -1.093 4.629; H -1.121 -0.121 4.612; H -1.500 -1.489 3.942; O 1.027 2.075 3.276; H 0.651 2.061 2.371; H 1.345 1.152 3.409; O -4.400 -0.239 2.732; H -4.016 0.653 2.897; H -3.636 -0.845 2.687; O -4.025 4.669 0.460; H -3.207 4.172 0.679; H -4.733 4.167 0.891; O -1.149 -1.270 7.351; H -2.025 -1.586 7.616; H -1.138 -1.334 6.364; O 1.607 -0.652 3.540; H 0.732 -0.913 3.914; H 1.521 -0.775 2.572; O -1.237 1.611 4.761; H -1.083 1.702 5.731; H -0.406 1.886 4.299"}, {"species": "[Al(C₁₀H₁₂N₂O₈)(OH)]²⁻", "spin": "singlet", "coordination_number": 6, "shape": "octahedral", "opposite_each_other": ["OH and amine N of C₁₀H₁₂N₂O₈", "amine N of C₁₀H₁₂N₂O₈ and carboxyl O of C₁₀H₁₂N₂O₈", "carboxyl O of C₁₀H₁₂N₂O₈ and carboxyl O of C₁₀H₁₂N₂O₈"], "bonds_to_the_centre": [{"donor": "carboxyl O of C₁₀H₁₂N₂O₈", "B3LYP-D4_lengths_Å": [1.881, 1.895, 1.912], "ωB97M-V_bond_orders": [0.41, 0.4, 0.4]}, {"donor": "amine N of C₁₀H₁₂N₂O₈", "B3LYP-D4_lengths_Å": [2.138, 2.184], "ωB97M-V_bond_orders": [0.28, 0.27]}, {"donor": "OH", "B3LYP-D4_lengths_Å": [1.785], "ωB97M-V_bond_orders": [0.59]}], "ωB97M-V_charges_e": {"Al": 1.35, "C₁₀H₁₂N₂O₈": -2.73, "OH": -0.62}, "most_positive_proton": {"on": "O", "ωB97M-V_charge_e": 0.377, "B3LYP-D4_bond_length_Å": 0.965}, "ωB97M-V_levels_eV": {"highest filled": -9.279, "lowest empty": 0.829}, "ωB97M-V_dipole_D": 15.12, "ωB97M-V_SMD_solvation_energy_kJ_per_mol": -760.4, "B3LYP-D4_zero_point_energy_kJ_per_mol": 666.3, "symmetry_number": 0.5, "searched": {"relaxations by the learned potential": 396, "constitutions ranked by DFT": 31, "forms that DFT began to relax": 7}, "B3LYP-D4_harmonic_wavenumbers_cm⁻¹": "41 51 58 69 94 96 102 155 167 174 183 206 219 236 254 263 268 304 307 330 348 364 381 398 409 446 462 470 500 528 537 557 576 590 596 627 658 665 719 740 744 756 779 826 886 916 946 948 955 979 983 986 991 1015 1025 1074 1111 1123 1132 1184 1227 1261 1286 1300 1311 1325 1332 1335 1341 1343 1378 1386 1396 1398 1407 1417 1433 1435 1442 1450 1477 1483 1581 1661 1668 1678 3062 3073 3076 3079 3081 3090 3129 3130 3137 3139 3140 3149 3851", "B3LYP-D4_atoms_Å": "Al 0.000 0.000 0.000; O -1.100 1.517 0.167; C -0.612 2.661 0.496; O -1.282 3.691 0.628; C 0.888 2.690 0.757; N 1.553 1.420 0.374; C 2.312 0.848 1.501; C 1.352 0.099 2.425; O 0.239 -0.258 1.879; O 1.670 -0.152 3.593; C 2.333 1.557 -0.878; C 1.383 1.640 -2.062; N 0.441 0.484 -2.083; C -0.811 0.818 -2.804; C -0.732 1.159 -4.304; O -1.836 1.503 -4.815; O 0.361 1.073 -4.920; C 1.082 -0.740 -2.617; C 1.706 -1.588 -1.519; O 2.501 -2.491 -1.807; O 1.324 -1.317 -0.321; H 1.333 3.546 0.230; H 1.019 2.874 1.834; H 2.872 1.611 2.061; H 3.032 0.111 1.118; H 2.997 0.688 -0.966; H 2.970 2.456 -0.849; H 0.783 2.558 -2.003; H 1.962 1.688 -2.994; H -1.279 1.668 -2.293; H -1.499 -0.032 -2.695; H 0.318 -1.369 -3.097; H 1.841 -0.509 -3.377; O -1.421 -1.051 -0.255; H -1.215 -1.983 -0.393", "its_clusters_with_outer_waters": [{"hydrogen_bonds_given_to_the_outer_waters": 1, "hydrogen_bonds_taken_from_them": 10, "ωB97M-V_charge_on_them_e": -0.65, "B3LYP-D4_bonds_to_the_centre_Å": {"carboxyl O of C₁₀H₁₂N₂O₈": [1.868, 1.896, 1.9], "amine N of C₁₀H₁₂N₂O₈": [2.147, 2.159], "OH": [1.791]}, "ωB97M-V_chemical_potential_less_that_with_no_outer_waters_kJ_per_mol": -36.2}], "the_first_cluster's_B3LYP-D4_atoms_Å": "Al 0.000 0.000 0.000; O -1.077 1.474 0.394; C -0.579 2.612 0.711; O -1.265 3.621 0.929; C 0.935 2.657 0.839; N 1.572 1.434 0.288; C 2.474 0.804 1.271; C 1.636 -0.042 2.224; O 0.472 -0.360 1.800; O 2.086 -0.407 3.326; C 2.180 1.675 -1.041; C 1.081 1.804 -2.084; N 0.179 0.614 -2.062; C -1.176 0.918 -2.573; C -1.342 1.258 -4.056; O -2.549 1.343 -4.437; O -0.335 1.440 -4.784; C 0.782 -0.544 -2.763; C 1.533 -1.457 -1.813; O 2.297 -2.323 -2.256; O 1.284 -1.284 -0.560; H 1.324 3.563 0.352; H 1.158 2.747 1.912; H 3.075 1.539 1.826; H 3.165 0.122 0.754; H 2.846 0.834 -1.273; H 2.794 2.589 -1.035; H 0.466 2.692 -1.886; H 1.528 1.932 -3.077; H -1.584 1.759 -1.997; H -1.811 0.054 -2.356; H -0.018 -1.159 -3.203; H 1.446 -0.232 -3.579; O -1.439 -1.064 -0.086; H -1.382 -1.868 -0.630; O -0.320 2.100 -7.404; H -0.330 1.878 -6.434; H 0.051 2.994 -7.452; O -4.286 -0.361 -3.108; H -3.731 0.321 -3.558; H -4.173 -0.183 -2.142; O 0.032 -1.980 4.419; H 0.799 -1.461 4.082; H 0.420 -2.775 4.814; O -1.477 -2.772 2.153; H -1.500 -2.055 1.474; H -0.989 -2.406 2.923; O 4.581 0.445 4.165; H 4.892 -0.238 4.777; H 3.697 0.128 3.864; O 0.651 -3.736 0.657; H -0.074 -3.516 1.290; H 0.984 -2.861 0.366; O -2.450 -2.416 -3.706; H -3.088 -1.722 -3.422; H -1.981 -2.692 -2.897; O -3.896 0.037 -0.397; H -3.822 1.000 -0.220; H -2.982 -0.334 -0.267; O -3.834 2.855 0.037; H -4.503 3.168 0.664; H -2.973 3.156 0.409; O -1.180 -3.662 -1.439; H -0.479 -3.795 -0.756; H -1.912 -4.226 -1.149; O 3.056 -4.526 -0.720; H 2.317 -4.564 -0.087; H 2.841 -3.728 -1.254; O -3.136 2.001 -7.035; H -2.226 2.107 -7.383; H -2.966 1.761 -6.090"}], "run_times": ["a search by a learned potential (OrbMol-v2, with a cheap continuum), with single points by B3LYP-D4 in C-PCM water in PySCF (45 atoms): 1,192 s on 16 vCPUs (AMD EPYC).", "relaxation of the likeliest forms by B3LYP-D4 in C-PCM water, in PySCF, 2 runs (36 to 38 atoms): 1,171 to 2,200 s each on 16 vCPUs (AMD EPYC).", "a search by a learned potential (OrbMol-v2, with a cheap continuum), with single points and forces by B3LYP-D4 in C-PCM water in PySCF, 3 runs (45 to 47 atoms): 1,362 to 2,160 s each on 16 vCPUs (AMD EPYC, Intel Xeon).", "a search by a learned potential (OrbMol-v2, with a cheap continuum), with single points by B3LYP-D4 in C-PCM water in PySCF (3 atoms): 18 s on 8 vCPUs (AMD EPYC).", "relaxation of the likeliest forms by B3LYP-D4 in C-PCM water, in PySCF (3 atoms): 17 s on 4 vCPUs (AMD EPYC).", "vibrations by B3LYP-D4 in C-PCM water, in PySCF (3 atoms): 5 s on 4 vCPUs (AMD EPYC).", "def2-TZVPD single points in PySCF, in four functionals in SMD water, and in ωB97M-V also in C-PCM and a vacuum (3 atoms): 11 s on 4 vCPUs (AMD EPYC).", "def2-TZVPD single points in PySCF, in four functionals in SMD water, and in ωB97M-V also in C-PCM and a vacuum, 7 runs (33 to 36 atoms): 809 to 1,496 s each on 16 vCPUs (AMD EPYC, Intel Xeon).", "vibrations by B3LYP-D4 in C-PCM water, in PySCF, 3 runs (33 to 36 atoms): 1,446 to 1,975 s each on 32 vCPUs (AMD EPYC).", "a search for forms with more bound waters by a learned potential (OrbMol-v2, with a cheap continuum), with single points by B3LYP-D4 in C-PCM water in PySCF, 2 runs (36 to 38 atoms): 152 to 230 s each on 16 vCPUs (AMD EPYC).", "a search of outer waters by a learned potential (OrbMol-v2, with a cheap continuum), 2 runs (69 to 71 atoms): 1,188 to 1,710 s each on 32 vCPUs (AMD EPYC, Intel Xeon).", "relaxation with outer waters by B3LYP-D4 in C-PCM water, in PySCF, 2 runs (69 to 71 atoms): 1,277 to 1,388 s each on 32 vCPUs (AMD EPYC).", "vibrations with outer waters by B3LYP-D4 in C-PCM water, in PySCF, 11 runs (69 to 71 atoms): 2,987 to 4,342 s each on 32 vCPUs (AMD EPYC, Intel Xeon).", "def2-TZVPD single points in PySCF, in three functionals in SMD water, 2 runs (69 to 71 atoms): 1,229 to 1,290 s each on 60 vCPUs (Intel Xeon)."]}